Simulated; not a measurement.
{"step": "AlH2(CH2CHCH2)* → AlH2* + CH2CHCH2*", "face": "Ni₂Al₃(10-11)", "about": "Part of a network of reactions for the thermal atomic layer deposition of Ni2Al3 on itself. The slab was cut from the crystal at rev-vdW-DF2's lattice (a = 4.023, c = 4.895 Å), and is 8.5 Å thick, with its lowest 56% of atoms held and Al outermost. In rev-vdW-DF2 it had the lowest surface energy of 27 endings of 9 low-index faces that aren't polar, each in its smallest cell, at chemical potentials midway between those of the film's equilibria with its two neighbouring solids. In rev-vdW-DF2's tests of this slab with Cl, CO and an adatom, a finer k-mesh than the energies' moved an energy of adsorption by up to 0.01 eV (0.9%), a wider cell (where the site was the same) by 0.01 eV (0.9%), and more held layers by 0.04 eV (2.9%), where the percentages are of those energies' mean size.", "method": "Plane-wave PAW DFT in our DFT code. rev-vdW-DF2 made the structures and vibrations, from starts that learned potentials proposed, and r²SCAN+rVV10, optB88-vdW and RPBE are single points on those structures. optB88-vdW is close kin to rev-vdW-DF2, so their agreement shows little, and RPBE has no dispersion, so it binds large fragments too weakly. A star marks what is adsorbed. Each fragment is alone in its cell on a clean face, where a film that grows is crowded and rough. Energies are electronic, with no zero-point energy unless they say so. The slab is Al60Ni30, with its lowest 50 atoms held, in a cell of 1.21 nm² by 25 Å, with a dipole correction. Its k-mesh is 2×2 shifted for structures and 3×3 for energies, which are extrapolated from a Gaussian smearing of 0.2 eV. Each energy had a search for lower electronic states. rev-vdW-DF2's also tested for a magnet, and the other methods have spin only where it found one. Wavenumbers are with the slab held still, so by the reduced mass the stretch of a bond to one of its atoms is too low, by up to about half where that atom is much the lighter. Reactants and products are each at their lowest found, and apart, from runs that aren't among those timed here. Free molecules and solids were relaxed in rev-vdW-DF2 too, in cells and meshes of their own, and each method has one cutoff for them and the slab. Atoms count as bonded within 1.22 times the sum of their covalent radii plus 0.1 Å, and hollows of different stacking aren't told apart.", "search": "The learned potential PET-MAD began 32 scans, and refined the lowest, which it also tried at 24 other places. Another learned potential climbed from 32 copies of the lowest tops. DFT tried 3 of the lowest paths, and a lower one may exist. Moves between sites and conformers are taken to be faster than the step. One calculator jumped between all these structures, which is the likely cause of any warning on its trajectory's energy.", "known_errors": ["Against 15 barriers of small molecules on Ru, Rh, Ir and NiAl, derived from measurements (three are those of functionals that match molecular beams, one of them RPBE), the mean absolute error was 0.41 eV (46% of the mean size) in rev-vdW-DF2, 0.50 (55%) in r²SCAN+rVV10, 0.35 (39%) in optB88-vdW and 0.16 (18%) in RPBE. On average rev-vdW-DF2 put the 7 from the gas 0.56 eV (77%) too low, the 5 splittings on the surface 0.29 eV (31%) too low and the 3 recombinations 0.28 eV (22%) too high. In rev-vdW-DF2, 29 differences between them of over 0.2 eV (0.87 on average) were 58% off, and 86% had the right sign. So rev-vdW-DF2 missed our pass mark (0.2 eV and 25%, with differences under 50% off and 85% right in sign). RPBE met it. Trends between faces are barely tested. No measured case had a halogen, a precursor or a large ligand, or was on Mo or a silicide.", "In all 26 whole reactions that were checked against tabulated enthalpies (of metal halides, carbonyls and RuO₄), all four methods put the way from the gaseous precursor to the film too far uphill, by a mean 1.6 to 1.9 eV a molecule (47% to 57% of the mean size). Their spread doesn't show this error, and how it's shared among the steps is unknown.", "A random 162 steps were searched again on PET-MAD alone, about three times as hard and from another seed. In rev-vdW-DF2 its top was over 0.1 eV lower (about 14% of a typical barrier) in 24, and that much higher in 11. Only 10 of the lower ones were converged saddles that lead to the products, and those were at most 0.5 eV lower.", "As a test of the program alone, VASP made r²SCAN+rVV10 single points on the same structures for 1099 steps of smaller fragments without spin. Its barriers differed from our DFT code's by a mean 0.004 eV (0.6% of their mean size), and by at most 0.03."], "outcome": "The top is a saddle that was converged on DFT's forces, with a negative curvature along its mode. DFT relaxations from its two sides gave the structures before and after it. Those could stop at 0.05 eV/Å, so either may be a shelf and no true minimum.", "top_above_the_reactants_eV": {"rev-vdW-DF2": 0.38, "r²SCAN+rVV10": 0.52, "optB88-vdW": 0.34, "RPBE": 0.39, "range": "0.18 eV, 44% of their mean size (0.18 eV without RPBE)"}, "top_above_the_free_molecule_eV": {"rev-vdW-DF2": -2.28, "r²SCAN+rVV10": -2.39, "optB88-vdW": -2.31, "RPBE": -1.39, "range": "1.00 eV, 48% of their mean size (0.11 eV without RPBE)", "signs": "agree"}, "reaction_energy_eV": {"rev-vdW-DF2": -0.39, "r²SCAN+rVV10": -0.24, "optB88-vdW": -0.44, "RPBE": -0.4, "range": "0.20 eV, 54% of their mean size (0.20 eV without RPBE)", "signs": "agree"}, "rates": {"about": "By transition-state theory, at kT/h over the highest in free energy of the top and the two sides, with no tunnelling, diffusion or count of equivalent paths. Where two fragments meet, a constant is per site, and is to be multiplied by both coverages. The adsorbate's atoms vibrate harmonically on a rigid slab, with imaginary modes and those under 50 cm⁻¹ raised to that, which understates the entropy of what is loosely bound.", "°C": [200, 300, 400], "forward": {"rev-vdW-DF2_zero_point_change_to_the_top_eV": -0.07, "rev-vdW-DF2_prefactor_over_the_top_at_300_°C_per_s": "8.0e+12", "log10_rate_constant_per_s": {"rev-vdW-DF2": [9.5, 10.1, 10.6], "r²SCAN+rVV10": [8.0, 8.9, 9.5], "optB88-vdW": [10.0, 10.5, 10.9], "RPBE": [9.4, 10.1, 10.6], "range": [2.0, 1.6, 1.4], "range_without_RPBE": [2.0, 1.6, 1.4]}}, "backward": {"rev-vdW-DF2_zero_point_change_to_the_top_eV": -0.03, "rev-vdW-DF2_prefactor_over_the_top_at_300_°C_per_s": "4.8e+12", "log10_rate_constant_per_s": {"rev-vdW-DF2": [4.7, 6.2, 7.2], "r²SCAN+rVV10": [4.7, 6.2, 7.2], "optB88-vdW": [4.7, 6.1, 7.1], "RPBE": [4.5, 6.0, 7.0], "range": [0.2, 0.2, 0.2], "range_without_RPBE": [0.0, 0.1, 0.1]}}, "from_the_gas": {"about": "Of an ideal gas that is trapped at every collision, and then either leaves or takes this step, on 15 sites a nm².", "collisions_per_site_and_s_at_10_Pa": [9600.0, 8800.0, 8100.0], "log10_chance_per_collision": {"rev-vdW-DF2": [0.0, 0.0, 0.0], "r²SCAN+rVV10": [0.0, 0.0, 0.0], "optB88-vdW": [0.0, 0.0, 0.0], "RPBE": [0.0, 0.0, 0.0], "range": [0.0, 0.0, 0.0], "range_without_RPBE": [0.0, 0.0, 0.0]}}}, "in_rev-vdW-DF2": {"apart": {"AlH2(CH2CHCH2)*": "Al to 4 Al and 1 Ni; C to 1 Al (×2); H to 1 Al (×2)", "AlH2*": "Al to 4 Al; H to 1 Al (×2)", "CH2CHCH2*": "C to 1 Al (×3)"}, "along_the_path": {"before": {"eV_against_the_top_on_the_structures_mesh": -0.06, "parting_Al1–C7_Å": 2.23, "bonded": "Al to 4 Al; C to 1 Al (×3); H to 1 Al"}, "top": {"eV_against_the_top_on_the_structures_mesh": 0.0, "parting_Al1–C7_Å": 2.65, "bonded": "Al to 4 Al; C to 1 Al (×3); H to 1 Al"}, "after": {"eV_against_the_top_on_the_structures_mesh": -0.08, "parting_Al1–C7_Å": 3.3, "bonded": "Al to 4 Al; C to 1 Al (×3); H to 1 Al"}}, "at_the_top": {"bonds_to_the_slab_Å": {"Al1–Al(s)": [2.68, 2.75, 2.75, 2.77], "C2–Al(s)": [2.05], "C5–Al(s)": [2.05], "C7–Al(s)": [2.1], "H11–Al(s)": [1.79]}, "own_bonds_Å": {"C2–C5": 1.54, "C5–C7": 1.54, "Al1–H10": 1.59, "Al1–H11": 1.74}, "bader_charge_e": -2.28, "bader_charges_e": {"Al1": 1.22, "C2": -0.62, "C5": -0.56, "C7": -0.7}, "work_function_eV": {"clean": 3.87, "with_it": 4.22}, "largest_move_of_a_slab_atom_Å": 0.36, "wavenumbers_cm-1": "60i 141 153 163 189 227 355 376 391 436 495 514 549 566 601 780 908 953 1025 1040 1104 1136 1142 1211 1273 1363 1374 1837 2858 2876 2893 2910 2943", "structure_Å": "Al1 0.00 0.00 1.93; C2 -3.91 -0.51 2.12; H3 -4.88 -0.57 2.63; H4 -3.29 0.19 2.71; C5 -3.28 -1.92 2.03; H6 -3.73 -2.58 2.80; C7 -1.74 -1.99 2.18; H8 -1.42 -1.40 3.07; H9 -1.42 -3.02 2.41; H10 -0.14 0.47 3.45; H11 1.33 -1.13 1.81; Al(s) -1.59 0.83 -0.15; Al(s) 1.70 -1.15 0.07; Al(s) 1.08 1.63 0.11; Al(s) -1.08 -1.84 0.19; Al(s) -4.30 0.20 0.24; Al(s) -3.79 -2.63 0.18"}}, "notes": ["No barrier was sought between the gas and its adsorbed state."], "run_times": ["a search for a fragment's poses with the learned potential PET-MAD (101 atoms): 757 s on 16 vCPUs (AMD EPYC).", "a search for a step's saddles with the learned potential PET-MAD (101 atoms): 489 s on 16 vCPUs (Intel Xeon).", "rev-vdW-DF2 search for a saddle and its ends in our DFT code, with the learned potential PET-MAD choosing the steps, 2 runs (101 atoms): 288 to 1,017 s each on 16 vCPUs (AMD EPYC, Intel Xeon).", "rev-vdW-DF2 relaxation of a slab in our DFT code (90 atoms): 31 s on 16 vCPUs (AMD EPYC).", "rev-vdW-DF2 single point on a slab in our DFT code, with a search for lower electronic states, 3 runs (90 to 101 atoms): 43 to 650 s each on 16 vCPUs (Intel Xeon).", "r²SCAN+rVV10 single point on a slab in our DFT code, with a search for lower electronic states, 2 runs (90 to 101 atoms): 115 to 135 s each on 16 vCPUs (AMD EPYC).", "optB88-vdW single point on a slab in our DFT code, with a search for lower electronic states, 2 runs (90 to 101 atoms): 32 to 47 s each on 16 vCPUs (AMD EPYC).", "RPBE single point on a slab in our DFT code, with a search for lower electronic states, 2 runs (90 to 101 atoms): 42 to 72 s each on 16 vCPUs (AMD EPYC, Intel Xeon).", "searches for saddles and their ends with a learned potential, and not DFT (101 atoms): 21 s on one shared H100.", "rev-vdW-DF2 force constants of an adsorbate by finite differences in our DFT code, 2 runs (101 atoms): 361 to 978 s each on 16 vCPUs (AMD EPYC, Intel Xeon)."]}